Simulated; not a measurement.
{"property": "binding of a point defect to a dislocation", "host": "SiC", "host_structure": "zinc-blende", "dislocation": "Lomer edge dislocation", "burgers_vector": "1/2⟨110⟩, 3.08 Å long", "line": "⟨110⟩", "glide_plane": "{001}", "core": "C core", "form": "5/7 ring (rings as seen along the line)", "defect": "F in place of C", "series": ["Substitutes for C, and its vacancy, at the Lomer edge dislocation (C core) in 3C-SiC, by defect", "F in place of C at the dislocations of 3C-SiC, by dislocation"], "definition": "The defect's energy in the perfect crystal less that at its best place found at the core, each over the same cell without it, so that a positive value means attraction. The defect is defined by the atoms added and removed, and may take any shape. The main value has the Fermi level at the middle of each method's own gap, and on each side the charge that HSE06 makes stable there, among those found. The cores' own bands keep their filling.", "cell": "A periodic cell of 560 atoms, 12.3 Å long along the line, has two straight dislocations of opposite sign. Each lies 15 Å from the nearest other, and the cell was strained to cancel its mean stress, except along the line. The two cores are chemically unlike. One dislocation takes the defect.", "method": "Plane-wave PAW DFT in our DFT code, at 0 K, with no vibrations or spin–orbit coupling. Every run has a cutoff of 330 eV (the middle of its fade, and below the program's default for many elements) and Gaussian smearing of 0.01 eV. r²SCAN relaxed the structures, at its own lattice. The values in HSE06 and a dielectric-dependent r²SCAN hybrid (15.3% exact exchange, which is 1/ε∞ in r²SCAN) are single points on those. Each supercell's energy follows our DFT code's search for lower electronic states, magnetic ones included. The reference is a perfect supercell of 576 atoms with the same length along the line. Forces are under 0.02 eV/Å, at the k-point (¼, ¼, ¼). Charged cells have Kumagai and Oba's correction, with r²SCAN's static permittivity (a mean of 9.8), and the two cells are aligned by the potential at the atoms farthest from the cores. A charge counts only where our own test finds its carriers bound to the defect, and not spread through the cell or along a core. A carrier that only a hybrid's own relaxation would trap is missed.", "search": "At the core the learned potential PET-MAD made 55 relaxations, from unlike sites and from random leaps. At each charge of the main search another learned potential relaxed 34 starts. DFT relaxed 29 structures: the lowest of those and some sites picked for their strain or bonding, and at other charges its own lowest and some with a bond opened, and some for their likeness to the crystal's best. The perfect crystal was searched likewise, with 13 in DFT.", "known_errors": "This kind of calculation missed its small check against measurements. In Si, r²SCAN binds neutral O 44% and neutral B 90% more strongly than measured, and neutral Au 53% more weakly, though measurements average over sites. A weaker check of sites, mostly against images of nitride alloys, passed with 9 of 10: in eight cases in GaN, AlN and diamond (four from one experiment) r²SCAN puts the solute on the observed side of the core, as its size alone would, and in GaN it picks the dislocation that gathers more Al, but not the one that gathers more Mg. Binding energies in other hosts, and the charge levels, are unchecked. In 15 repeats, a cell with 1.8 times the atoms changed r²SCAN's binding by 0.025 eV (3%) on average, and by up to 0.08 eV (20%) for a charged dopant in GaAs. In 5, a longer line changed it by 0.016 eV (1%) on average. In 29 random cases, two searches from different seeds, one twice as wide and neither with exchanges of atoms, gave main values within 0.05 eV in 25. For a vacancy and an interstitial in SiC they differed by 0.6 and 0.7 eV (19 and 66%). In 6 cases the energy at some charge differed by over 0.1 eV, so the other charges and the levels are less sure. On 67 bindings in 14 semiconductors, r²SCAN in VASP differed by 0.024 eV (2%) on average, and at most by 0.18 eV (43%), for Cu in InP. That leaves out five in which VASP ended in another spin state, and those in which it gave no value. In 58 tests of r²SCAN, PBEsol and RPBE on small cells, these settings gave forces within 0.5% of those at 600 eV with the default cores.", "doubts": ["Some of these results are doubtful; see the notes after them."], "charge": {"at_the_core": 1, "in_the_perfect_crystal": 2}, "binding_energy_eV": {"r²SCAN": 2.42, "HSE06": 2.26, "dielectric-dependent r²SCAN hybrid": 2.41}, "by_charge": {"+3": {"r²SCAN at the core": "2 Si at 1.85–1.98 Å, 0.0 μB", "r²SCAN in the perfect crystal": "2 Si at 1.86–2.31 Å, 0.0 μB"}, "+2": {"r²SCAN at the core": "2 Si at 1.86–1.91 Å, 1.0 μB, and metastable, as freeing carriers to a band gains 0.35 eV", "r²SCAN in the perfect crystal": "1 Si at 1.79 Å, 1.0 μB"}, "+1": {"r²SCAN at the core": "1 Si at 1.63 Å, 0.0 μB", "r²SCAN in the perfect crystal": "2 Si at 1.78–1.79 Å, 0.0 μB", "binding_eV": {"r²SCAN": 2.43, "HSE06": 2.38}}, "0": {"r²SCAN at the core": "1 Si at 1.63 Å, 1.0 μB", "r²SCAN in the perfect crystal": "leaves electrons in a band"}, "−1": {"r²SCAN in the perfect crystal": "leaves electrons in a band"}, "−3": {"r²SCAN at the core": "leaves electrons in a band", "r²SCAN in the perfect crystal": "not calculated"}}, "charge_levels": {"about": "Transitions between the charges that count, in eV above the perfect crystal's valence edge, so with no shallow, hydrogen-like ones. HSE06 has only the charges that r²SCAN makes stable, or nearly so, in or near its gap, at the core or in the crystal. The core's are given only within the window in which the clean core stays neutral, as judged by the clean array's bands and by opening a bond to trap two carriers.", "r²SCAN": {"crystal's_gap": 1.72, "in_the_perfect_crystal": {"+3/+2": 0.66, "+2/+1": 0.87}, "window": [0.34, 1.66], "binding_eV_with_the_Fermi_level_at_the_window's_ends": [1.58, 2.77]}, "HSE06": {"crystal's_gap": 2.23, "in_the_perfect_crystal": {"+3/+2": 1.09, "+2/+1": 1.24}, "window": [0.34, 2.18], "at_the_core": {"+3/+1": 0.54, "+1/0": 1.75}}}, "by_place": {"about": "r²SCAN's binding at each unlike place that it relaxed, with the charge +1 there and in the perfect crystal. ", "columns": ["x from the core's middle (Å)", "y", "the clean site's volume (% over the crystal's)", "nearest atoms", "binding (eV)"], "rows": [[-3.0, -0.6, 5.2, "1 Si at 1.63 Å"], [0.7, -2.1, 12.5, "1 Si at 1.62 Å", 2.31], [1.4, 0.5, -4.6, "2 Si at 1.78–1.83 Å", 1.35], [-4.1, 0.2, 5.2, "2 Si at 1.86–1.87 Å"], [7.2, 0.1, 2.7, "2 Si at 1.84–1.88 Å", 0.85], [2.4, -2.0, 12.5, "2 Si at 1.83 Å", 0.71], [7.7, -7.5, 0.0, "2 Si at 1.74–1.80 Å", 0.16, "between the dislocations"], [0.1, 2.7, -13.3, "4 Si at 1.88–2.31 Å", -0.03]]}, "structures_in_r²SCAN": {"about": "Of the main states. Atoms are given in Å from the guest, with z along the line, and at the core y normal to {001}. The crystal's nearest neighbours are 1.89 Å apart. A Löwdin charge depends on its basis, and suits only a comparison of the two places.", "clean_core": {"period_ang": 3.08, "in_6.16_ang_of_line": {"rings_of_3_4_5_or_7_atoms": {"5": 4, "7": 4}, "atoms_without_their_four_usual_neighbours": {"C bonded to 1 C and 3 Si": 4}}, "shortest_and_longest_bonds_ang": {"Si–C": [1.79, 2.07], "C–C": [1.64, 1.64]}, "least_and_greatest_bond_angle_deg": [92, 129]}, "at_the_core": {"side": "away from the extra half-plane (stretched)", "clean_site's_Voronoi_volume_percent_over_the_crystal's": 5.2, "clean_site's_neighbours": {"Si": 4}, "electron's_potential_energy_at_the_clean_site_over_the_far_atoms'_eV": -0.28, "nearest_atoms": "1 Si at 1.63 Å", "ang_off_its_site": 0.97, "host_atoms_that_moved_over_0.3_bonds": 0, "Lowdin_charge_e": -0.47, "moment_added_to_the_cell_muB": 0.0, "charge_correction_eV": 0.1, "atoms": ["F 0.00 0.00 0.00", "Si 1.49 -0.67 0.00", "Si -2.25 -0.39 0.00", "C 2.35 0.94 0.00", "C 1.42 -1.63 1.57", "C 1.42 -1.63 -1.58", "Si -1.23 1.78 1.59", "Si -1.23 1.78 -1.59", "C -1.93 -1.58 1.51", "C -1.93 -1.58 -1.51", "Si 1.76 1.97 1.53", "Si 1.76 1.97 -1.53", "Si -0.20 -2.71 1.53", "Si -0.20 -2.71 -1.53", "C -0.77 0.62 3.05", "C -0.77 0.62 -3.05", "C 0.17 2.91 1.49", "C 0.17 2.91 -1.49", "Si 1.10 -0.45 3.07", "Si 1.10 -0.45 -3.07"]}, "in_the_perfect_crystal": {"nearest_atoms": "1 Si at 1.79 Å", "ang_off_its_site": 0.31, "host_atoms_that_moved_over_0.3_bonds": 0, "Lowdin_charge_e": -0.43, "moment_added_to_the_cell_muB": 1.0, "guest's_Hirshfeld_moment_muB": 0.05, "charge_correction_eV": 0.4, "atoms": ["F 0.00 0.00 0.00", "Si -0.84 0.59 -1.46", "Si -0.90 0.64 2.07", "Si 2.25 0.64 0.25", "Si 0.15 -2.33 0.25", "C -0.74 2.42 -1.29", "C 0.15 -0.11 -2.83", "C -2.53 -0.11 -1.29", "C -0.74 2.43 1.79", "C -2.54 -0.11 1.79", "C 1.93 2.43 0.25", "C -1.65 -2.63 0.25", "C 2.83 -0.11 -1.30", "C 1.05 -2.63 -1.30", "C 0.16 -0.11 3.34", "C 2.82 -0.11 1.81", "C 1.05 -2.62 1.81"]}}, "notes_on_the_results": {"doubts": ["Our DFT code warned of replaced_spins in r²SCAN.", "So whatever happens over about 5 Å from a core may owe more to the cell than to a lone dislocation."]}, "run_times": ["r²SCAN relaxation of the host alone in the dipole's cell, with a search for lower electronic states, in our DFT code (560 atoms): 261 s on 16 vCPUs (AMD EPYC).", "a search of a defect's sites and shapes, with the learned potential PET-MAD, 2 runs (560 to 576 atoms): 412 to 413 s each on 16 vCPUs (AMD EPYC).", "r²SCAN relaxation of the defect in the dipole's cell, with a search for lower electronic states, in our DFT code, 29 runs (560 atoms): 19 to 45 s each on one H100.", "relaxations with a learned potential, and not DFT, 11 runs (560 to 576 atoms): 4 to 19 s each on one shared H100.", "r²SCAN relaxation of the host after the guest has left, in the dipole's cell, with a search for lower electronic states, in our DFT code, 8 runs (560 atoms): 18 to 36 s each on one H100.", "HSE06 single point of the defect in the dipole's cell, with a search for lower electronic states, in our DFT code, 4 runs (560 atoms): 29 to 33 s each on one H100.", "HSE06 single point of the host alone in the dipole's cell, with a search for lower electronic states, in our DFT code (560 atoms): 32 s on one H100.", "r²SCAN relaxation of carriers that the clean core traps, in the dipole's cell, with a search for lower electronic states, in our DFT code, 2 runs (560 atoms): 290 to 336 s each on 16 vCPUs (AMD EPYC).", "dielectric-dependent r²SCAN hybrid single point of the defect in the dipole's cell, with a search for lower electronic states, in our DFT code (560 atoms): 39 s on one H100.", "dielectric-dependent r²SCAN hybrid single point of the host alone in the dipole's cell, with a search for lower electronic states, in our DFT code (560 atoms): 39 s on one H200.", "r²SCAN relaxation of the host alone in the perfect supercell, with a search for lower electronic states, in our DFT code (576 atoms): 245 s on 16 vCPUs (AMD EPYC).", "r²SCAN relaxation of the defect in the perfect supercell, with a search for lower electronic states, in our DFT code, 13 runs (576 atoms): 19 to 47 s each on one H100.", "HSE06 single point of the defect in the perfect supercell, with a search for lower electronic states, in our DFT code, 3 runs (576 atoms): 30 to 32 s each on one H100.", "HSE06 single point of the host alone in the perfect supercell, with a search for lower electronic states, in our DFT code (576 atoms): 29 s on one H200.", "dielectric-dependent r²SCAN hybrid single point of the defect in the perfect supercell, with a search for lower electronic states, in our DFT code (576 atoms): 40 s on one H100.", "dielectric-dependent r²SCAN hybrid single point of the host alone in the perfect supercell, with a search for lower electronic states, in our DFT code (576 atoms): 36 s on one H200."]}